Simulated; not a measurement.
{"formula": "MnScInF6", "space_group": "P312", "property": "effective masses", "method": {"name": "r²SCAN+U without spin–orbit coupling or phonons, as the bare bands' conductivity masses, averaged over each edge's carriers at 300 K", "program": "The DFT code and BoltzTraP2 26.3.1", "known_error": "We have no test on magnets, whose masses depend strongly on the functional and the U."}, "notes": ["A carrier's mass is the harmonic mean over directions.", "The distance to the next band is the least at one k-point, among the states within 0.1 eV of the edge.", "A density-of-states mass is that of one band with both spins which would hold as many carriers.", "Spin–orbit coupling on its heavy atoms can change the masses markedly.", "The moments are held in their order, which a real crystal may have lost at 300 K. Another order, even of nearly the same energy, can halve or double a heavy mass.", "These masses can depend strongly on the U, and with the same U two codes differed by a quarter in one of our tests. Real carriers in such a crystal may hop as small polarons, which are left out.", "Coordinates of k are in the reciprocal axes of the conventional cell.", "The remaining notes are on the crystal's structure and ground state.", "In our tests on five chlorides and bromides, the gap in r²SCAN with a U was up to 1.5 eV too narrow. We have tested no fluoride, whose gap may be several eV too narrow.", "r²SCAN+U can choose the wrong magnetic order, or give one to a crystal that really has none."], "caution": "The crystal's structure or ground state is in some doubt; see the notes after the results.", "structure": {"cell": {"a": 5.631, "c": 5.71}, "sites": [["Mn", "1a", 0, 0, 0], ["Sc", "1c", "1/3", "2/3", 0], ["In", "1f", "2/3", "1/3", 0.5], ["F", "6l", 0.0556, 0.3468, 0.1943]], "relaxed_in": "r²SCAN+U (U = 1.7 eV on Mn)", "starting_structure": "a calculated one from the Alexandria database"}, "values": {"electron_mass_mₑ": 0.69, "electron_masses_by_direction_mₑ": {"in the ab plane": 0.75, "along c": 0.59}, "electron_density_of_states_mass_mₑ": 0.42, "effective_density_of_conduction_states_at_300_K_per_cm3": 6.9e+18, "conduction_bottom_at": "A", "distance_to_the_next_conduction_band_of_its_spin_eV": 0.47, "distance_to_the_conduction_bottom_of_the_other_spin_eV": 0.28, "hole_mass_mₑ": 2.0, "hole_masses_by_direction_mₑ": {"in the ab plane": 2.2, "along c": 1.7}, "hole_density_of_states_mass_mₑ": 1.9, "effective_density_of_valence_states_at_300_K_per_cm3": 6.6e+19, "valence_top_at": "near k = (0.67, −0.33, 0.26)", "distance_to_the_next_valence_band_of_its_spin_eV": 0.53, "distance_to_the_valence_top_of_the_other_spin_eV": 0.41}, "ground_state": {"method": "r²SCAN+U", "program": "dft", "energy_above_hull_meV_per_atom": 69, "magnetic_order": "ferromagnetic", "kind_of_order_is_decided_in_this_method": false}, "notes_on_the_results": {"notes": ["The remaining notes are on the crystal's structure and ground state.", "The magnetic order is undecided, since the lowest states are too close to rank with confidence.", "The gap depends on the order: in r²SCAN+U and on the same k-points, another state, with opposed spins and no net moment, has a gap that is 0.26 eV wider."]}, "run_times": {"this_property": ["r²SCAN+U single point with band energies, 5 runs (9 atoms, 392 k-points, spin-polarised): from 14 s (bands at 54 k-points) to 28 s (bands at 231 k-points) on 16 vCPUs (AMD EPYC), summing to 1.8 min.", "r²SCAN+U single point with band energies (9 atoms, 392 k-points, bands at 1 k-point, spin-polarised): 34 s on 4 vCPUs (AMD EPYC).", "BoltzTraP2, band interpolation and Boltzmann transport (9 atoms, 4 bands, 295 irreducible k-points): 8 s on 4 vCPUs (AMD EPYC).", "Together these used 32 vCPU-minutes."]}}